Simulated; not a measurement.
{"formula": "TlCmTe2", "space_group": "R-3m", "property": "refractive index and optical absorption", "method": {"name": "r²SCAN+rVV10 by independent particles, moved to HSE06's gap, without excitons, local fields, phonons or spin–orbit coupling", "program": "dft", "known_error": "We have no test on magnets, and in our tests on 54 other crystals with direct gaps over 1.2 eV, it missed the refractive index measured below the gap by 3% on average."}, "notes": ["The onsets share the error of HSE06's gap. We have no test on such magnets, and in our tests on four magnetic dioxides of actinides HSE06 missed the measured gap by 0.3 eV on average.", "The remaining notes are on the crystal's structure and ground state.", "Nearly all the compounds of Cm from which the hull is built are copies of like elements' compounds, so a missing competing phase is likelier than usual.", "Without spin–orbit coupling, a narrow gap in r²SCAN+rVV10 of a compound of Sb, Te, Hg or Tl can be too wide as well as too narrow.", "With spin–orbit coupling a gap in r²SCAN+rVV10 is usually too narrow, so it needn't be nearer the real one than the gap without.", "r²SCAN+rVV10 can choose the wrong magnetic order, or give one to a crystal that really has none."], "caution": "Some of these results are doubtful; see the notes after them.", "structure": {"cell": {"a": 4.483, "c": 24.256}, "sites": [["Tl", "3a", 0, 0, 0], ["Cm", "3b", 0, 0, 0.5], ["Te", "6c", 0, 0, 0.2397]], "relaxed_in": "r²SCAN+rVV10", "starting_structure": "a guess, made by putting other elements into another crystal's structure, with its cell estimated from like compounds, by learned potentials and a fit to DFT's volumes"}, "values": {"refractive_index_at_long_wavelengths": 3.08, "electronic_permittivity": 9.51, "refractive_index_at_589_nm": 3.8, "refractive_index_at_589_nm_by_polarisation": {"across c": 3.87, "along c": 3.67}, "birefringence_at_long_wavelengths": 0.023, "birefringence_at_589_nm": 0.321, "abbe_number": null, "onset_of_direct_absorption_at_1_per_μm_eV": 1.92, "onset_above_band_gap_eV": 0.82, "onset_of_direct_absorption_at_10_per_μm_eV": 2.27, "direct_absorption_at_589_nm_per_μm": 4.5, "efficiency_of_an_ideal_solar_cell_0.5_μm_thick_by_direct_absorption_percent": 13.5}, "ground_state": {"method": "r²SCAN+rVV10", "program": "dft", "energy_above_hull_meV_per_atom": 0, "magnetic_order": "antiferromagnetic"}, "notes_on_the_results": {"notes": ["Every transition is moved up by 0.11 eV, which makes the least direct gap 1.10 eV, as in HSE06. That is also its band gap.", "The transition across r²SCAN+rVV10's least direct gap is forbidden or nearly so: its Kane energy 2|p|²/m is under 0.01 eV. The first transition at that point whose mean Kane energy is 1 eV or more lies 1.85 eV higher.", "Direct absorption that is under 1 per μm, but can still matter in a thick piece, begins at the least direct gap of 1.10 eV.", "Some polarisation reaches 1 per μm at 1.88 eV, and at 2.06 eV all of them do, a spread of 0.18 eV. By axis, it is first reached at 1.90 eV across c and 2.05 eV along c.", "Up to 8 eV, the mean ε₂, smoothed by 0.1 eV, has a peak of 19 at 4.1 eV.", "Light of 589 nm lies above the direct gap, so the index there is the real part of a complex one, which we haven't tested and which can change fast with the wavelength. The mean index rises by 0.4468 from 656 to 486 nm, for an Abbe number of 6.3, which doesn't count, since the crystal absorbs at or near those wavelengths.", "Sunlight (AM1.5G) offers 44.2 mA/cm² above the band gap of 1.10 eV, of which a film 500 nm thick on a mirror, with no reflection at its front, absorbs 18.7. With only the radiative loss of a perfect absorber with that gap, a film's efficiency would be 13.5%.", "In a magnet one shift for all transitions is crude, and those within an ion's own shell, which colour many such crystals, are missing. If p, d or f levels of Tl, Cm and Te form a band edge, spin–orbit coupling mixes them, which can brighten a weak or forbidden transition, though not one that parity forbids, and can shrink the spread between polarisations. r²SCAN+rVV10 misplaces the f levels of Cm, so the transitions from or to them are unreliable.", "The order of its spins splits polarisations that the given structure makes alike, so the spread of the onsets is unsure, and the birefringence may owe something to that order.", "Spin–orbit coupling, which is left out, narrows the band gap by an estimated 0.17 eV, and may move the onsets by as much. The absorption at 589 nm could then be much stronger."]}, "run_times": {"this_property": ["HSE06 single point with band energies, 2 runs (8 atoms, 30 k-points, bands at 7 k-points, spin-polarised): 2.9 to 8.1 min each on 16 vCPUs.", "PBEsol+U single point, 2 runs (8 atoms, 12 k-points, spin-polarised): 6 to 7 s each on 4 vCPUs (Intel Xeon).", "PBEsol+U search for the lowest filling of the orbitals (8 atoms, 12 k-points, spin-polarised, light settings): 5 s on 4 vCPUs (Intel Xeon).", "r²SCAN+rVV10 single point with independent-particle optics, 2 runs (8 atoms, 196 k-points, spin-polarised): 38 s (1 k-point for the optics, 38 empty bands) and 4.3 min (73 empty bands, k·p interpolation between the k-points) on 16 vCPUs.", "Together these used 4.3 vCPU-hours."]}}